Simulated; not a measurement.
{"formula": "GeBr2", "space_group": "P2_1/c", "property": "relaxed structure and formation energy", "method": {"name": "r²SCAN+rVV10", "program": "dft", "known_error": "On crystals of molecules or chains in our tests, it missed measured formation enthalpies by 0.07 eV per atom and volumes by 3% on average. Its competing phases and elements may have used one too. Put on one zero, their energies agreed within 0.13 meV per atom in nine of ten, but about one magnetic run in fifty ended in another state."}, "notes": ["The hull is built from a list of measured and predicted phases of these elements, in the same method. Most of those were relaxed by a learned potential and then loosely by DFT, which in a few left the potential's cell as it was.", "A label such as Ge1 counts that element's sites, in the structure's order.", "The gap of a halide in r²SCAN+rVV10 is typically 25 to 35% too narrow, by our tests."], "values": {"formation_energy_eV_per_atom": -0.563, "energy_above_hull_meV_per_atom": 0, "cohesive_energy_eV_per_atom": 2.9, "band_gap_eV": 2.95, "gap_is_direct": false, "least_direct_gap_eV": 3.0, "density_g_per_cm3": 4.32, "volume_Å3_per_atom": 29.78, "magnetic_order": "none", "dimensions_of_bonding": 1, "is_polar": false, "nearest_neighbours_Å": {"Ge–Br": 2.49}, "neighbours": {"Ge1": "6 Br at 2.52 to 3.32 Å [1 more Br at 3.84 Å]", "Ge2": "4 Br (3 at 2.49 to 2.66 and 1 at 3.15 Å) [GeBr₄, all to one side, with angles of 79 to 165°; 1 more Br at 3.48 Å]", "Br1": "3 Ge (1 at 2.60, 1 at 2.73 and 1 at 3.26 Å, the nearest two 101° apart)", "Br2": "2 Ge at 2.52 and 2.95 Å (92° apart)", "Br3": "2 Ge at 2.49 and 3.15 Å (86° apart)", "Br4": "2 Ge at 2.56 and 2.66 Å (96° apart)"}, "shortest_distances_of_other_pairs_Å": {"Ge–Ge": 3.87}, "lowest_mixture_of_other_formulas": [{"formula": "GeBr3", "space_group": "C2/m", "share_of_atoms": 0.889, "formation_energy_eV_per_atom": -0.631, "structure_is_by_analogy": true}, {"formula": "Ge", "share_of_atoms": 0.111}], "energy_above_that_mixture_meV_per_atom": -2}, "measured": ["The calculation began from the structure of COD 8103585 (Zeitschrift für Kristallographie 145, 161, 1977).", "Measured: volume 30.49 Å³/atom (diffraction)."], "structure": {"cell": {"a": 11.691, "b": 9.024, "c": 6.934, "beta": 102.36}, "sites": [["Ge", "4e", 0.0103, 0.1286, 0.2738], ["Ge", "4e", 0.4519, 0.155, 0.7144], ["Br", "4e", 0.1141, 0.6674, 0.603], ["Br", "4e", 0.1398, 0.0605, 0.678], ["Br", "4e", 0.3375, 0.1204, 0.2629], ["Br", "4e", 0.4019, 0.7017, 0.4411]], "relaxed_in": "r²SCAN+rVV10", "before_relaxation": {"source": "a measured one from the Crystallography Open Database", "space_group": "P2_1/c", "cell": {"a": 11.68, "b": 9.12, "c": 7.02, "beta": 101.9}, "sites": [["Ge", "4e", 0.0121, 0.1254, 0.2693], ["Ge", "4e", 0.45, 0.1565, 0.7197], ["Br", "4e", 0.1116, 0.6669, 0.603], ["Br", "4e", 0.1402, 0.0559, 0.6747], ["Br", "4e", 0.3369, 0.1201, 0.2622], ["Br", "4e", 0.4032, 0.7056, 0.4417]]}}, "notes_on_the_results": {"notes": ["DFT reaches this structure both by itself and after a learned potential has taken the relaxation's first steps. No distortion of lower symmetry was looked for, except any that an order of spins or orbitals brings, so the crystal may be unstable against one.", "Through its 6 Br, Ge1 shares edges with 6 Ge. Through its 4 Br, Ge2 shares edges with 2 Ge.", "The strongest bonds, judged by their lengths, form chains, and the shortest contact between those is Ge–Br at 2.95 Å.", "The formation energy is relative to diamond Ge and solid Br₂.", "Another structure of this formula, one built by analogy with a form of SnBr₂, in space group Pnma, lies 4 meV per atom above the crystal, which counts as a tie, and its volume is about 3% smaller.", "No moments survive from a start with parallel spins.", "The band gap is indirect, from a point near k = (0, 0.33, 0) to Γ. At their nearest, the two edges' k-points lie 0.23 Å⁻¹ apart. The least direct gap lies at Γ. Here k is in the reciprocal axes of the conventional cell."]}, "run_times": {"relaxation_and_ground_state": ["The learned potential PET-MAD, first guess at the structure, which DFT may not use (24 atoms): 18 s on 4 vCPUs (AMD EPYC).", "r²SCAN+rVV10 single point, 2 runs (24 atoms, spin-polarised): 14 s (12 k-points) and 15 s (16 k-points) on 16 vCPUs (AMD EPYC).", "r²SCAN+rVV10 relaxation, 3 runs (24 atoms): from 11 s (12 k-points, 5 steps) to 16 s (12 k-points, 9 steps) on 16 vCPUs (AMD EPYC), summing to 42 s.", "r²SCAN+rVV10 single point with band energies, 2 runs (24 atoms, 16 k-points): 11 s (bands at 14 k-points) and 14 s (bands at 47 k-points) on 16 vCPUs (AMD EPYC).", "Together these used 27 vCPU-minutes."]}}